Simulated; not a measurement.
{"formula": "CaRhZn", "space_group": "Imma", "property": "Bader charges", "method": {"name": "r²SCAN, with Bader's analysis of the density", "program": "our DFT code", "known_error": "In our tests on over 100 crystals, our DFT code's and VASP's mean charges of an element differed by 0.01 e in the median, and by about 0.3 e at most, in perchlorates, where our DFT code's match a calculation with all the electrons."}, "notes": ["A Bader charge is not an oxidation state: in a salt it's usually smaller, and in an alloy it also counts how the atoms share the space.", "Our own script averages the atoms' charges, and gives any maximum of the density on a bond between two like atoms of a non-metal or metalloid to those atoms.", "Electrons between the atoms, as in an electride, count as an atom's unless the density has a maximum there."], "structure": {"cell": {"a": 5.274, "b": 5.67, "c": 7.19}, "sites": [["Ca", "4e", 0, 0.25, 0.6344], ["Rh", "4a", 0, 0, 0], ["Zn", "4c", 0.25, 0.25, 0.25]], "relaxed_in": "r²SCAN", "starting_structure": "a calculated one, made by putting other elements into a structure from the Materials Project or the Crystallography Open Database and relaxing it with the learned potential PET-OMat"}, "values": {"mean_charges_e": {"Ca": 1.3, "Rh": -1.12, "Zn": -0.18}, "mean_basin_volumes_Å3": {"Ca": 13.3, "Rh": 23.5, "Zn": 16.9}}, "ground_state": {"method": "r²SCAN", "program": "our DFT code", "energy_above_hull_meV_per_atom": 0, "magnetic_order": "none"}, "run_times": {"this_property": ["Our DFT code, r²SCAN single point with Bader charges (6 atoms, 10×10×10 k-mesh): 26 s on 4 vCPUs (AMD EPYC)."]}}